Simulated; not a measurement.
{"molecule": "nPrCOOH", "what": "The cross section and rate for the ionisation of butyric acid by electrons, with its polarisability, in the gas", "formula": "C4H8O2", "smiles": "CCCC(O)=O", "about": "Each species is calculated as one molecule in vacuum, in its lowest form found. Molecules are chosen to fill series, and some have never been made.", "series": ["The ions of the acids RCOOH, in the gas"], "method": {"structure": "The lowest form found of the neutral, a singlet, from starts that the learned potential OrbMol-v2 proposed. It was relaxed in ωB97X-D3(BJ), in PySCF.", "cross_section": "The binary-encounter-Bethe (BEB) model of Kim and Rudd (Phys. Rev. A 50, 3954), a formula with no fitted constant, on the binding and kinetic energies of Hartree–Fock orbitals from PySCF 2.15.1. Those are in def2-TZVP. The level with the largest share (96%) of the orbital that ωB97X-D3(BJ)'s ion lacks is moved to ωB97M-V's vertical ionisation energy, as is any that lies above that, and the others keep Hartree–Fock's energies, which are often too deep. The rates depend strongly on those levels, so they're rougher than the peak. It's the total over all the ions that a collision gives, but leaves out excitation followed by autoionisation. Orbitals of like energies are listed together.", "on_G₀W₀'s_levels": "The same sum, on ωB97X-D3(BJ)'s orbitals in that basis, with their binding energies from PySCF's G₀W₀ (density-fitted, by analytic continuation), and with no level moved. Each estimates a band of the photoelectron spectrum, without spin–orbit coupling, though beyond about 20 eV a real band often breaks up into satellites. Levels that DFT puts deeper than 40 eV only keep DFT's energies, and are marked so. A level's make-up is Löwdin's, in the free atoms' orbitals.", "dipole_and_polarisability": "ωB97M-V without its VV10 term, in PySCF, with all electrons in x2c-TZVPPall and diffuse functions. The polarisability is the electronic part alone, from the dipole in small static fields."}, "checks_against_measurements": ["On 13 measured peak cross sections of main-group molecules (etchants, CO2 and halides of Si, Ga, Ge and Sn), BEB on Hartree–Fock's levels is off by a mean of 1.54 Å² (20.6%), and it misses the limits that were set beforehand (20% in values, 50% in their differences, and 85% of those with the right sign). Its mean signed error is -9.8%, and its largest is 3.71 Å². Its differences between related molecules are 38% off, and 10 of the 11 that are clearly not zero have the right sign. On those 13, BEB on G₀W₀'s levels is off by 22.7%, and misses the limits too. On 7 more (alcohols, oxides of nitrogen and C2H2), which are too few to judge, the two are off by 12.5% and 20.6%, or 16.1% and 19.5% with a rough value for SiMe4.", "The rates, and the cross sections away from the peak, aren't checked.", "On 240 measured photoelectron bands up to 20 eV, of 50 small closed-shell molecules with no metal (matched in order), G₀W₀ is off by a mean of 0.24 eV (1.6%) and at most 1.0 eV, which passes the limit of 3% that was set beforehand. On 58 measured first bands of closed shells, many with heavy atoms, G₀W₀ is off by a mean of 0.15 eV (1.3%) and at most 0.5 eV, which passes the limit of 3% that was set beforehand. Radicals' aren't checked.", "On 16 measured polarisabilities (of hydrides, halides, three metallocenes and OsO4), ωB97M-V is off by a mean of 0.31 Å³ (3.6%), which passes the limit of 6% that was set beforehand, as do its trends. Its mean signed error is -2.2%, and its largest is 0.93 Å³. Its differences between related molecules are 11% off, and 23 of the 23 that are clearly not zero have the right sign."], "vertical_ionisation_energy_eV": {"ωB97M-V": 10.56, "PBE0-D3(BJ)": 10.36, "r²SCAN-D4": 10.12, "B2GP-PLYP-D3(BJ)": 10.68, "CCSD(T)": 10.71}, "Hartree–Fock_orbitals_[binding_eV,kinetic_eV,electrons]": [[12.2, 59.0, 2, "moved to the ionisation energy"], [13.0, 51.9, 2], [13.3, 33.2, 4], [13.5, 41.7, 2], [15.1, 34.0, 2], [15.4, 42.8, 2], [16.1, 37.9, 2], [16.6, 43.6, 2], [17.9, 36.1, 2], [18.8, 42.7, 2], [19.2, 61.3, 2], [21.2, 45.6, 2], [23.3, 41.7, 2], [26.5, 38.5, 2], [29.4, 36.6, 2], [37.0, 76.7, 2], [39.8, 67.9, 2], [306.7, 436.0, 8], [560.0, 794.4, 4]], "BEB_cross_section_Å²": {"12 eV": 0.113, "15 eV": 0.759, "20 eV": 2.99, "30 eV": 6.99, "50 eV": 10.8, "70 eV": 12.0, "100 eV": 12.1, "200 eV": 10.0, "500 eV": 6.08, "1000 eV": 3.73}, "its_peak": {"eV": 86, "Å²": 12.2}, "BEB_rate_coefficient_for_Maxwellian_electrons_m³_per_s": {"kT = 2 eV": {"value": 1.2e-16, "with_the_methods'_highest_and_lowest_ionisation_energies": [1.1e-16, 1.3e-16]}, "kT = 3 eV": {"value": 1.3e-15, "with_the_methods'_highest_and_lowest_ionisation_energies": [1.2e-15, 1.4e-15]}, "kT = 5 eV": {"value": 1.1e-14, "with_the_methods'_highest_and_lowest_ionisation_energies": [1e-14, 1.1e-14]}, "kT = 10 eV": {"value": 6.8e-14, "with_the_methods'_highest_and_lowest_ionisation_energies": [6.7e-14, 6.9e-14]}}, "on_G₀W₀'s_levels": {"G₀W₀_levels_[binding_eV,kinetic_eV,electrons,make-up]": [[10.9, 64.0, 2, "83% O 2p"], [12.1, 60.0, 2, "83% O 2p"], [12.5, 32.3, 2, "48% C 2p, 42% H 1s"], [12.6, 36.3, 4, "62% C 2p, 27% H 1s"], [14.1, 47.3, 2, "38% C 2p, 37% O 2p"], [14.3, 39.3, 2, "56% C 2p, 20% O 2p"], [14.9, 37.9, 2, "53% C 2p, 27% O 2p"], [15.3, 39.8, 2, "44% C 2p, 30% O 2p"], [16.5, 33.7, 2, "56% C 2p, 25% O 2p"], [16.9, 60.8, 2, "64% O 2p"], [17.2, 41.9, 2, "47% C 2p, 25% O 2p"], [19.4, 44.9, 2, "28% H 1s, 26% O 2p"], [21.1, 43.0, 2, "28% C 2s, 24% H 1s"], [23.4, 39.6, 2, "46% C 2s, 23% H 1s"], [25.6, 37.5, 2, "59% C 2s, 21% H 1s"], [31.6, 77.9, 2, "64% O 2s, 25% C 2p"], [34.2, 68.1, 2, "57% O 2s, 21% C 2s"], [280.6, 435.5, 8, "99% C 1s", "DFT's"], [523.4, 793.8, 4, "100% O 1s", "DFT's"]], "BEB_cross_section_Å²": {"12 eV": 0.0783, "15 eV": 1.06, "20 eV": 3.82, "30 eV": 8.31, "50 eV": 12.4, "70 eV": 13.5, "100 eV": 13.5, "200 eV": 11.1, "500 eV": 6.66, "1000 eV": 4.08}, "its_peak": {"eV": 82, "Å²": 13.6}, "BEB_rate_coefficient_for_Maxwellian_electrons_m³_per_s": {"kT = 2 eV": 1.5e-16, "kT = 3 eV": 1.6e-15, "kT = 5 eV": 1.3e-14, "kT = 10 eV": 8.1e-14}, "agreement": "Its first level, at 10.86 eV, is 3% above ωB97M-V's vertical ionisation energy. Its peak is 12% above that on Hartree–Fock's levels, and its rate at kT = 3 eV is 28% above theirs."}, "in_ωB97M-V": {"dipole_moment_D": 1.54, "mean_polarisability_Å³": 8.67}, "atoms_in_ωB97X-D3(BJ)_Å": "C 0.000 0.000 0.000; C 0.359 -1.007 1.092; C 1.733 -1.643 0.895; C 2.879 -0.681 1.104; O 4.040 -1.163 0.598; O 2.821 0.382 1.672; H -1.000 0.428 0.169; H 0.719 0.833 -0.022; H -0.003 -0.477 -0.995; H -0.394 -1.812 1.120; H 0.334 -0.514 2.077; H 1.895 -2.467 1.612; H 1.836 -2.093 -0.106; H 4.724 -0.506 0.805", "run_times": ["ωB97X-D3(BJ) relaxations of a neutral species, with its vibrations, and its single points in four functionals and with spin–orbit coupling, and its ions at that structure, its Hartree–Fock orbitals and its dipole in small fields, in PySCF (14 atoms): 587 s on 4 vCPUs (AMD EPYC).", "ωB97X-D3(BJ) single points of a neutral and its cation, with the neutral's Hartree–Fock orbitals and G0W0 levels, in PySCF (14 atoms): 53 s on 4 vCPUs (AMD EPYC)."]}